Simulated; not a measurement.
{"material": "amorphous Sb₄₂Te₅₈", "family": "selector and phase-change alloys", "design": {"base": "Sb", "second": "Te", "second_percent": 58, "third": null, "third_percent": 0, "fourth": null, "fourth_percent": 0}, "nominal_atomic_percent": {"Sb": 42.0, "Te": 58.0}, "method": "A learned potential (a NEP) cooled 6 melts of about 100 atoms (starting temperature 1200 K) at 0.7 to 6.3 K/ps, under 0.3 GPa, and another, PET-MAD, annealed them. r²SCAN+rVV10 then relaxed each glass's atoms and volume at 0 K. The melts were cooled under a load, which was chosen to bring six trial glasses near their measured densities. So fast a quench leaves more disorder than a real glass has, and the composition may really crystallise or unmix. VASP then calculated the cells in r²SCAN+rVV10 at one k-point, without spin. A cell counts as relaxed if no force is over 0.15 eV/Å. A learned potential proposes how the ions follow a strain or a field, and directions in which it slides are pinned. That can leave one cell's modulus a fifth too high. The moduli are Voigt's averages, an upper bound. Neighbours are counted within 0.4 Å of the sum of their covalent radii but not across four-membered rings, and their means are over the atoms. The mean bond length averages each kind of bond's median. The formation energy is from the elements' crystals and molecules, whose runs had their own cutoff and k-meshes, with no correction. The electrons' responses are plain r²SCAN's. The spectrum is of independent electrons on a finer mesh, with the empty bands raised by HSE06's shift. Tauc's line is fitted where α is 100,000 to 400,000 per cm. The index is at 1550 nm, from that spectrum alone. The index leaves out the defects' absorption, below the Tauc gap or under 0.25 eV in r²SCAN. A nearly gapless cell's index can be a fifth from the others'.", "check_against_measurements": {"summary": "Against measurements on chalcogenide films and glasses, this method's mean error, and its root-mean-square error in a change, were: density 3% low and 4% (32 cases, and 1 with no value); Young's modulus 14% low and 20% (32 cases); index 7% high and 11% (18 cases); dielectric constant κ 4% high and 24% (8 cases, and 2 with no value); Tauc gap 22% low and 29% (27 cases). Over amorphous materials of all sorts, they were 1% high and 2% for 50 bond lengths, and 1% high and 13% for 53 coordination numbers. Between like materials the Tauc gap did no better than predicting no change. There were too few cases to judge dielectric constant κ. No formation energy or thermal conductivity was compared.", "properties": {"density": {"bar": "met", "least_change_taken_as_resolved": "10%"}, "Young's modulus": {"bar": "missed, with an error in a change of 20%, against a bar of 13% and 44% for predicting no change", "least_change_taken_as_resolved": "22%"}, "refractive index": {"bar": "missed, with an error in a change of 11%, against a bar of 3.5% and 22% for predicting no change", "least_change_taken_as_resolved": "13%"}, "mean bond length": {"bar": "missed, with an error in a change of 2.7% among films, against a bar of 2% and 22% for predicting no change", "least_change_taken_as_resolved": "4%"}, "mean coordination number": {"bar": "missed, with an error in a change of 13% (15% among films), against a bar of 10% and 69% for predicting no change", "least_change_taken_as_resolved": "17%"}}, "failed": {"Tauc gap, between like materials": "an error in a change of 29%, against a bar of 9% and 24% for predicting no change"}}, "remarks": ["Tauc's line is fitted to the cells' mean r²SCAN spectrum of independent electrons, raised by that much, where α is 100,000 to 400,000 cm⁻¹."], "density_g_per_cm3": {"mean": 5.849, "standard_error": 0.015, "cells": 6}, "youngs_modulus_gpa": {"mean": 20.246, "standard_error": 0.664, "cells": 6}, "refractive_index": {"mean": 4.923, "standard_error": 0.065, "cells": 4}, "tauc_gap_ev": {"mean": 0.691, "standard_error": 0.026, "cells": 4}, "mean_coordination": {"mean": 2.617, "standard_error": 0.02, "cells": 6}, "mean_bond_length_angstrom": {"mean": 2.89, "standard_error": 0.007, "cells": 6}, "formation_energy_ev_per_atom": {"mean": 0.003, "standard_error": 0.004, "cells": 6}, "reuss_lower_bound_on_youngs_modulus_gpa": 16.026, "neighbours": {"Sb": {"Sb": {"number": 0.421, "median_distance_angstrom": 2.935}, "Te": {"number": 2.817, "median_distance_angstrom": 2.889}}, "Te": {"Sb": {"number": 2.04, "median_distance_angstrom": 2.889}, "Te": {"number": 0.126, "median_distance_angstrom": 2.831}}}, "spectrum": {"note": "Near and below the gap it includes the defect states that so fast a quench leaves.", "photon_energy_ev": [0.2, 0.7, 1.2, 1.7, 2.2, 2.7, 3.2, 3.7], "epsilon_2": [0.0, 2.223, 10.26, 19.288, 24.457, 23.201, 18.707, 14.717]}, "notes_on_the_results": {"remarks": ["5 of the 6 melts showed Bragg peaks at first, and ended amorphous only when cooled again, faster.", "Cell 1 gave no response to a field. Its gap in r²SCAN is under 0.25 eV, which is too narrow for a finite field.", "Cell 2 gave no response to a field. The electrons didn't reach self-consistency.", "Cell 3 gave no response to a field. Its Born charges missed their sum rule by over 0.1 e an atom, as a stalled run's can, and it is left out.", "Cell 4 gave no response to a field. The electrons didn't reach self-consistency.", "HSE06's highest filled and lowest empty levels at Γ, which may be a defect's, lie 0.23, 0.85, 0.92, 0.82 eV apart in the cells. It puts the six levels on each side of the gap 0.26 eV further apart, on average, than r²SCAN does.", "The cells' own indices are 4.757, 5.076, 4.915, 4.944, and those cells' mean density is 5.842 g/cm³.", "These cells' mean spectrum absorbs at the index's wavelength (α is about 20,000 cm⁻¹), so that figure is the real part."]}, "run_times": ["melt and quench on a learned NEP in LAMMPS, and an anneal on PET-MAD-S 1.6, 6 runs (100 atoms): 1,102 to 1,599 s each on 4 vCPUs (AMD EPYC).", "r²SCAN+rVV10 relaxation in VASP, 6 runs (100 atoms): 582 to 2,059 s each on 16 vCPUs (AMD EPYC, Intel Xeon).", "r²SCAN response to a field in VASP, with no result, 3 runs: 116 to 14,755 s each on 16 vCPUs (AMD EPYC).", "r²SCAN+rVV10 elastic constants in VASP, 6 runs (100 atoms): 936 to 1,760 s each on 16 vCPUs (AMD EPYC, Intel Xeon).", "HSE06 levels in VASP, 4 runs (100 atoms): 153 to 319 s each on 16 vCPUs (AMD EPYC).", "r²SCAN optical spectrum in VASP, 4 runs (100 atoms): 553 to 1,247 s each on 16 vCPUs (AMD EPYC).", "r²SCAN response to a field in VASP (100 atoms): 6,305 s on 16 vCPUs (AMD EPYC)."]}